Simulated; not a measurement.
{"formula": "NaBi3O4I2", "space_group": "Amm2", "property": "effective masses", "method": {"name": "r²SCAN without spin–orbit coupling or phonons, as the bare bands' conductivity masses, averaged over each edge's carriers at 300 K", "program": "The DFT code and BoltzTraP2 26.3.1", "known_error": "Without spin–orbit coupling, masses in compounds of Tl, Pb, Bi, Po or At can be far off, and in our tests on two lead chalcogenides were about four times the measured ones or more."}, "notes": ["A carrier's mass is the harmonic mean over directions.", "The distance to the next band is the least at one k-point, among the states within 0.1 eV of the edge.", "Spin–orbit coupling on its heavy atoms can change the masses markedly.", "Values are capped at 50 mₑ. A heavier mass is only rough, and the interpolation's noise can make it far too light.", "Coordinates of k are in the reciprocal axes of the conventional cell.", "The remaining notes are on the crystal's structure and ground state.", "With spin–orbit coupling a gap in r²SCAN is usually too narrow, so it needn't be nearer the real one than the gap without."], "structure": {"cell": {"a": 5.656, "b": 5.672, "c": 13.446}, "sites": [["Na", "2a", 0, 0, 0], ["Bi", "2a", 0, 0, 0.333], ["Bi", "2b", 0.5, 0, 0.4959], ["Bi", "2b", 0.5, 0, 0.8341], ["O", "8f", 0.2589, 0.24, 0.412], ["I", "2a", 0, 0, 0.6704], ["I", "2b", 0.5, 0, 0.1592]], "relaxed_in": "r²SCAN", "starting_structure": "a calculated one from the Materials Project"}, "values": {"electron_mass_mₑ": 0.58, "electron_masses_by_direction_mₑ": {"along b": 0.4, "along a": 0.48, "along c": 1.8}, "electron_density_of_states_mass_mₑ": 0.68, "effective_density_of_conduction_states_at_300_K_per_cm3": 1.4e+19, "conduction_bottom_at": "zone-boundary point k = (0, 0, 1)", "distance_to_the_next_conduction_band_eV": 0.33, "hole_mass_mₑ": 1.1, "hole_masses_by_direction_mₑ": {"along b": 0.65, "along a": 0.79, "along c": "over 50"}, "hole_density_of_states_mass_mₑ": 2.7, "effective_density_of_valence_states_at_300_K_per_cm3": 1.1e+20, "valence_top_at": "zone-boundary point k = (0.5, 0.5, 0.5)", "distance_to_the_next_valence_band_eV": 0.07}, "ground_state": {"method": "r²SCAN", "program": "dft", "energy_above_hull_meV_per_atom": 0, "magnetic_order": "none"}, "notes_on_the_results": {"notes": ["Holes, whose edge lies at the zone-boundary point k = (0.5, 0.5, 0.5): 0.65 mₑ along b, 0.79 along a and 160 along c, with a harmonic mean of 1.07. Their density-of-states mass, with all bands and valleys, is 2.73 mₑ. At the edge's own wavevector, the next band lies 0.09 eV lower. Among the states within 0.1 eV of the edge, that vertical distance falls to about 0.07 eV.", "The remaining notes are on the crystal's structure and ground state.", "Without spin–orbit coupling, a wide gap in r²SCAN of an oxide of Bi is typically within about 10% of the measured edge of absorption."]}, "run_times": {"this_property": ["r²SCAN single point with band energies, 2 runs (10 atoms, 48 k-points): 11 s (bands at 1 k-point) and 26 s (bands at 58 k-points) on 4 vCPUs (Intel Xeon).", "r²SCAN single point with band energies, 5 runs (10 atoms, 48 k-points): from 19 s (bands at 252 k-points) to 37 s (bands at 320 k-points) on 16 vCPUs (Intel Xeon), summing to 2.4 min.", "BoltzTraP2, band interpolation and Boltzmann transport (10 atoms, 5 bands, 787 irreducible k-points): 22 s on 4 vCPUs (AMD EPYC).", "Together these used 42 vCPU-minutes."]}}